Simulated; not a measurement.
{"formula": "K3MnCrO8", "space_group": "R3m", "property": "refractive index and optical absorption", "method": {"name": "r²SCAN by independent particles, moved to HSE06's gap, without excitons, local fields, phonons or spin–orbit coupling", "program": "dft", "known_error": "In our tests on 54 crystals with direct gaps over 1.2 eV, it missed the refractive index measured below the gap by 3% on average, while Abbe numbers were about a quarter too high, and absorption near the edge was often only half the measured."}, "notes": ["The chromate ion also absorbs light below this gap, by an excitation within the ion, so the gap is no edge of absorption. The onsets and the Abbe number are then too high, and the index too low.", "The onsets share the error of HSE06's gap. We have no test on chromates, and in our tests on 35 oxides of other early transition metals with wide gaps, HSE06 lay 1.0 eV above the measured edge of absorption on average."], "structure": {"cell": {"a": 5.755, "c": 21.16}, "sites": [["K", "3a", 0, 0, 0], ["K", "3a", 0, 0, 0.1935], ["K", "3a", 0, 0, 0.4054], ["Mn", "3a", 0, 0, 0.6066], ["Cr", "3a", 0, 0, 0.7921], ["O", "3a", 0, 0, 0.5316], ["O", "3a", 0, 0, 0.8696], ["O", "9b", 0.1547, 0.8453, 0.7653], ["O", "9b", 0.1821, 0.8179, 0.2984]], "relaxed_in": "r²SCAN", "starting_structure": "a calculated one from the Materials Project"}, "values": {"refractive_index_at_long_wavelengths": 2.01, "electronic_permittivity": 4.04, "refractive_index_at_589_nm": 2.3, "refractive_index_at_589_nm_by_polarisation": {"across c": 2.13, "along c": 2.62}, "birefringence_at_long_wavelengths": 0.096, "birefringence_at_589_nm": 0.491, "abbe_number": null, "onset_of_direct_absorption_at_1_per_μm_eV": 2.18, "onset_above_band_gap_eV": 0.13, "onset_of_direct_absorption_at_10_per_μm_eV": 2.26, "direct_absorption_at_589_nm_per_μm": 0.043, "efficiency_of_an_ideal_solar_cell_0.5_μm_thick_by_direct_absorption_percent": 11.7}, "ground_state": {"method": "r²SCAN", "program": "dft", "energy_above_hull_meV_per_atom": 8, "magnetic_order": "none"}, "notes_on_the_results": {"notes": ["Every transition is moved up by 0.99 eV, which makes the least direct gap 2.10 eV, as in HSE06. The band gap in HSE06 is 2.05 eV, and without phonons nothing is absorbed between the two.", "The transition across r²SCAN's least direct gap, at Γ, is forbidden or nearly so: its Kane energy 2|p|²/m is under 0.01 eV. No transition at that point up to 3.0 eV higher has a mean Kane energy of 1 eV.", "The polarisations' onsets lie close together: their spread, from where one reaches 1 per μm to where all do, is 0.03 eV.", "Up to 9 eV, the mean ε₂, smoothed, has 6 peaks, of which the lowest in energy and the most prominent are 2.0 at 2.3 eV, 4.9 at 3.8 eV, 5.4 at 5.9 eV and 6.7 at 7.8 eV.", "Light of 589 nm lies above the direct gap, so the index there is the real part of a complex one, which we haven't tested and which can change fast with the wavelength. The mean index doesn't rise from 656 nm to 486, where it is 2.17 and 1.96, so it has no Abbe number.", "Sunlight (AM1.5G) offers 13.5 mA/cm² above the band gap of 2.05 eV, of which a film 500 nm thick on a mirror, with no reflection at its front, absorbs 7.3. With only the radiative loss of a perfect absorber with that gap, a film's efficiency would be 11.7%.", "The remaining notes are on the crystal's structure and ground state.", "At its size, the gap in r²SCAN is typically 20 to 40% too narrow, by our tests, and can be under half the real one."]}, "run_times": {"this_property": ["HSE06 single point with band energies (13 atoms, 108 k-points, bands at 3 k-points): 29 s on 16 vCPUs (AMD EPYC).", "r²SCAN single point with independent-particle optics, 2 runs (13 atoms, 108 k-points): 18 s (1 k-point for the optics, 28 empty bands) and 6.5 min (53 empty bands) on 4 vCPUs (AMD EPYC).", "Together these used 35 vCPU-minutes."]}}